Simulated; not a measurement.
{"formula": "La2MgPtO6", "space_group": "P2_1/c", "property": "Seebeck coefficient against doping and temperature", "of": {"carriers": "holes"}, "method": {"name": "Boltzmann equation at a constant relaxation time, on r²SCAN's bands with spin–orbit coupling", "program": "The DFT code and BoltzTraP2 26.3.1"}, "notes": ["BoltzTraP2 interpolated the bands from 126 k-points that symmetry leaves distinct, and misses further points near the edges by about 1 meV.", "Each mass is that of one parabolic band with as many holes and the same conductivity or Seebeck coefficient.", "The values without an axis are for grains of all orientations side by side. In so low a symmetry the axes are the conductivity's principal ones, which are found anew at each doping and temperature.", "While one sign of carrier conducts, the coefficient depends on how the relaxation time changes with energy, and not on its length. The second set of values has scattering in proportion to the density of states, which in doped crystals missed measurements by more, nearly always falling short, and sometimes had the wrong sign.", "The highest power factor is sought among the dopings of 10¹⁷ to 10²¹ per cm³ that give the coefficient the carriers' own sign, and leave the Fermi level within 0.5 eV of the gap.", "Doping only moves the Fermi level in the static crystal's bands, which is crude at 10²¹ per cm³. Phonon drag and polarons are left out, and whether the crystal can be so doped or so heated isn't calculated.", "The remaining notes are on the crystal's structure and ground state.", "In our tests on compounds of Rh, Ir, Pd, Pt or Au with oxygen or a halogen, the gap in r²SCAN was typically 30 to 50% narrower than HSE06's, which may itself be too wide."], "caution": "Some of these results are doubtful; see the notes after them.", "structure": {"cell": {"a": 5.589, "b": 5.642, "c": 9.692, "beta": 125.23}, "sites": [["La", "4e", 0.2589, 0.0414, 0.7498], ["Mg", "2a", 0, 0, 0], ["Pt", "2d", 0.5, 0, 0.5], ["O", "4e", 0.1695, 0.0187, 0.2519], ["O", "4e", 0.2567, 0.7087, 0.0443], ["O", "4e", 0.3372, 0.2129, 0.0446]], "relaxed_in": "r²SCAN", "starting_structure": "a calculated one from the Open Quantum Materials Database"}, "values": {"net_doping_per_cm3": [1e+18, 1e+19, 1e+20, 1e+21], "seebeck_coefficient_microvolt_per_K": {"300 K": [606, 409, 219, 75], "600 K": [712, 514, 318, 139], "900 K": [766, 568, 370, 178]}, "seebeck_coefficient_with_scattering_by_density_of_states_microvolt_per_K": {"300 K": [540, 343, 156, -1], "600 K": [642, 444, 248, 64], "900 K": [704, 506, 308, 116]}, "seebeck_coefficient_by_axis_microvolt_per_K": {"best conducting": {"300 K": [606, 408, 219, 84], "600 K": [723, 525, 329, 150], "900 K": [776, 578, 380, 188]}, "second": {"300 K": [613, 415, 226, 74], "600 K": [709, 511, 315, 135], "900 K": [762, 564, 366, 174]}, "third": {"300 K": [600, 402, 212, 63], "600 K": [702, 504, 308, 127], "900 K": [756, 558, 360, 168]}}, "conductivity_over_relaxation_time_1e18_per_ohm_m_s": {"300 K": [0.0098, 0.097, 0.93, 6.1], "600 K": [0.0054, 0.054, 0.52, 3.9], "900 K": [0.0032, 0.032, 0.31, 2.6]}, "conductivity_over_relaxation_time_by_axis_1e18_per_ohm_m_s": {"best conducting": {"300 K": [0.01, 0.1, 0.98, 6.9], "600 K": [0.006, 0.06, 0.58, 4.5], "900 K": [0.0038, 0.038, 0.37, 3.2]}, "second": {"300 K": [0.01, 0.1, 0.97, 6.4], "600 K": [0.0056, 0.056, 0.54, 4.0], "900 K": [0.0033, 0.033, 0.32, 2.7]}, "third": {"300 K": [0.0088, 0.088, 0.83, 4.9], "600 K": [0.0045, 0.045, 0.43, 3.1], "900 K": [0.0026, 0.026, 0.25, 2.0]}}, "fermi_level_below_the_valence_band_top_eV": {"300 K": [-0.12, -0.06, 0.01, 0.11], "600 K": [-0.32, -0.2, -0.08, 0.06], "900 K": [-0.55, -0.37, -0.19, 0.0]}, "conductivity_mass_in_electron_masses": {"300 K": [2.9, 2.9, 3.0, 4.6], "600 K": [5.2, 5.3, 5.4, 7.3], "900 K": [8.8, 8.8, 9.0, 11]}, "seebeck_mass_in_electron_masses": {"300 K": [2.4, 2.4, 2.4, 2.6], "600 K": [2.7, 2.7, 2.7, 2.7], "900 K": [2.7, 2.7, 2.7, 2.6]}, "highest_power_factor_over_relaxation_time_1e10_W_per_m_K2_s": {"300 K": 5.0, "600 K": 8.1, "900 K": 8.4}, "doping_at_that_power_factor_per_cm3": {"300 K": 2e+20, "600 K": 5e+20, "900 K": 8e+20}, "seebeck_coefficient_at_that_power_factor_microvolt_per_K": {"300 K": 155, "600 K": 183, "900 K": 194}, "gap_of_these_bands_eV": 2.51}, "ground_state": {"method": "r²SCAN", "program": "dft", "energy_above_hull_meV_per_atom": 0, "magnetic_order": "none"}, "notes_on_the_results": {"notes": ["The bands have a gap of 2.51 eV, against a gap of 2.60 eV without spin–orbit coupling. r²SCAN puts empty f bands too low and filled ones too high, so these results would be unreliable if the narrow f bands of La lay near a band edge, which this calculation doesn't tell.", "Within 0.3 eV of their top, the valence bands have maxima at the zone-boundary point k = (0.5, 0.5, −0.5) (one valley), at Γ (one valley, 0.15 eV lower), at the zone-boundary point k = (0.5, 0.5, −0.5) (one valley, 0.17 eV lower) and at the zone-boundary point k = (0.5, 0, −1) (one valley, 0.18 eV lower). Here k is in the reciprocal axes of the conventional cell. Valleys with a barrier of under 15 meV between them count as one."], "on_the_method": {"known_error": "In our only tests with gaps over 1 eV in r²SCAN, on three oxides and TiCoSb, whose gaps reach 2.2 eV, it fell short of all 14 measured coefficients, typically by a third."}}, "run_times": {"this_property": ["r²SCAN+SOC single point with band energies, 2 runs (20 atoms, 36 k-points): 40 s (bands at 48 k-points) and 62 s (bands at 110 k-points) on 16 vCPUs (AMD EPYC).", "BoltzTraP2, band interpolation and Boltzmann transport (20 atoms, 10 bands, 126 irreducible k-points): 5 s on 4 vCPUs (AMD EPYC).", "BoltzTraP2, band interpolation and search for valleys (20 atoms, 10 bands, 126 irreducible k-points): 3 s on 4 vCPUs (AMD EPYC).", "Together these used 28 vCPU-minutes."]}}